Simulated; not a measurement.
{"material": "amorphous C₅₇H₂₅Si₁₈ at 2.700 g/cm³", "nominal_atomic_percent": {"C": 57.0, "H": 25.0, "Si": 18.0}, "how_its_cells_were_made": "Learned potentials (NEPs) cooled 6 melts of about 120 atoms (starting temperature 4000 K) at 8.8 K/ps, at the stated density. Of several coolings of each, the amorphous one of lowest energy was annealed by the learned potential PET-MAD. The amorphous ones were 5 from NEP89 and 1 from the NEP fitted to PBEsol. VASP, in r²SCAN+rVV10 without spin, then relaxed each glass's atoms at 0 K. Springs hindered gas molecules from forming while it was hot. The density is an input. So fast a quench leaves far more dangling bonds than a real film has, and the composition may really crystallise or unmix.", "cells": 6, "density": {"method": "It's an input.", "g_per_cm3": 2.7}, "pressure": {"method": "The static pressure at that density, in r²SCAN+rVV10 by our DFT code.", "known_error": "It was within 1.5 GPa of VASP's in 19 films. It depends on the quench, and isn't a prediction of a deposited film's stress.", "caution": "Some of these results are doubtful; see the notes after them.", "gpa": 14.5, "notes_on_the_results": {"caution": ["At this density the quenched network is strongly compressed, so the values below aren't those of a film that is free of stress."]}}, "thermal_conductivity": {"method": "Calculated by the harmonic theory of Allen and Feldman, in r²SCAN+rVV10 without spin, by our plane-wave PAW DFT code. That relaxed each cell's atoms again at its volume, to 0.003 eV/Å, and found its force constants by perturbation theory, at 500 eV and the k-point (¼, ¼, ¼). They were interpolated to 4×4×4 wavevectors, with the long-ranged forces of the Born charges. Those forces are left out in cells 1, 2, 4, 5 and 6, and the levels there are smeared by 0.05 eV. A mode's diffusivity sums its couplings to the others by the heat flux, and we gave that sum's delta function a Gaussian's standard deviation of 2.2 to 2.3 meV, which is four spacings of the lower half of the modes. The modes have Bose–Einstein statistics, and the structure is frozen at every temperature. Anharmonicity, the long free paths of sound waves, any electrons' heat and a film's interfaces are left out.", "known_error": "It failed its check, and can read far too low. For 17 films of silicon nitride, silicon and carbon at room temperature, it gave a median 0.7 of the measured value, and 0.4 to 1.0 for eight in ten. It told them apart no better than one constant does. Hydrogenated silicon came out at a third of the measured value, and a bulk diamond-like carbon at under a tenth. Three carbon films read 0.8 to 1.5 at room temperature, and 0.4 to 0.9 at 100 K.", "numerical_tests": "In tests on ten networks' cells, more k-points moved the value at 300 K by 1% or less, and the Born charges' forces by up to 3%. Twice the atoms raised silicon's by 11%. VASP's force constants, with our own sum, agreed within about 1% in one cell.", "cautions": ["Some of these results are doubtful; see the notes after them."], "at_300_k_w_per_m_k": 1.15, "its_standard_error_over_the_cells": 0.04, "by_cell_at_300_k_w_per_m_k": {"1": 1.1, "2": 1.18, "3": 1.33, "4": 1.05, "5": 1.13, "6": 1.11}, "thermal_diffusivity_at_300_k_mm2_per_s": 0.542, "by_temperature_w_per_m_k": {"100 K": 0.411, "150 K": 0.669, "200 K": 0.873, "250 K": 1.03, "300 K": 1.15, "400 K": 1.31, "500 K": 1.41, "600 K": 1.48}, "notes_on_the_results": {"cautions": ["In every cell, halving or doubling the Gaussian changes the value at 100 K by 13 to 24%.", "Cell 2: Its response to a field was very uneven, or off by over 10% by the program's estimate, so it was run again without the field."]}}, "minimum_thermal_conductivity": {"method": "Cahill and Pohl's formula, for comparison, with the speeds of sound from Voigt's averages of VASP's r²SCAN+rVV10 elastic constants. For those a learned potential proposed how the ions follow a strain.", "known_error": "For 17 films, the value at 300 K was a median 0.75 of the measured one, and 0.55 to 1.5 for eight in ten. It told them apart no better than one constant does.", "longitudinal_and_transverse_speeds_km_per_s": [11.2, 6.35], "at_300_k_w_per_m_k": 1.9, "at_high_temperature_w_per_m_k": 3.5}, "thermodynamics": {"method": "Our harmonic sums over the same r²SCAN+rVV10 modes of our DFT code, at constant volume.", "known_error": "They weren't checked against measurements. They leave out anharmonicity, expansion, the glass transition and the configurational entropy.", "heat_capacity_j_per_g_k": {"100 K": 0.157, "150 K": 0.315, "200 K": 0.478, "250 K": 0.637, "300 K": 0.785, "400 K": 1.04, "500 K": 1.23, "600 K": 1.38}, "vibrational_entropy_at_300_k_j_per_k_and_mole_of_atoms": 6.41, "zero_point_energy_mev_per_atom": 181.0}, "vibrations": {"method": "Our sums over the same harmonic r²SCAN+rVV10 modes and Allen–Feldman diffusivities of our DFT code, with the cells pooled. A participation ratio is 1 where all atoms share a mode's energy equally.", "known_error": "They weren't checked against measurements. In four cells of various glasses, VASP's wavenumbers agreed within about 5 cm⁻¹ (root mean square). So small a cell describes the lowest band poorly, and overstates a localised mode's participation ratio.", "columns": ["per cent of the modes", "their mean diffusivity in mm²/s", "per cent of the conductivity at 300 K", "their mean participation ratio at Γ", "per cent of the infrared intensity at Γ, by the Born charges of cell 3"], "by_wavenumber_per_cm": {"0 to 200": [4.4, 1.311, 26.7, 0.22, 0.9], "200 to 400": [14.8, 0.692, 41.5, 0.31, 5.8], "400 to 600": [14.7, 0.447, 20.5, 0.35, 10.3], "600 to 800": [14.0, 0.26, 7.5, 0.31, 25.2], "800 to 1000": [12.9, 0.158, 2.6, 0.21, 18.1], "1000 to 1200": [13.3, 0.085, 0.8, 0.17, 8.6], "1200 to 1400": [11.5, 0.055, 0.3, 0.12, 6.4], "1400 to 1600": [5.2, 0.02, 0.0, 0.06, 8.2], "1600 to 1800": [0.8, 0.008, 0.0, 0.04, 1.5], "2000 to 2200": [0.1, 0.0, 0.0, 0.01, 1.4], "2200 to 2400": [0.3, 0.003, 0.0, 0.01, 9.5], "2400 to 2600": [0.1, 0.0, 0.0, 0.01, 0.0], "2600 to 2800": [0.4, 0.004, 0.0, 0.01, 0.5], "2800 to 3000": [1.8, 0.001, 0.0, 0.01, 1.3], "3000 to 3200": [4.4, 0.002, 0.0, 0.01, 2.1], "3200 to 3400": [1.2, 0.0, 0.0, 0.01, 0.2]}}, "run_times": ["r²SCAN+rVV10 relaxation, perturbation theory and Allen–Feldman sums in our DFT code, 5 runs (118 to 121 atoms): 407 to 476 s each on 16 vCPUs (AMD EPYC).", "r²SCAN+rVV10 relaxation, perturbation theory with a field and Allen–Feldman sums in our DFT code, 2 runs (119 to 121 atoms): 564 to 585 s each on 16 vCPUs (AMD EPYC)."]}